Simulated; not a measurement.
{"formula": "Sc3Ga5O12", "space_group": "Ia-3d", "property": "point defect", "of": {"defect": "Sc vacancy"}, "method": {"name": "HSE06 supercell at one k-point, with the atoms held where r²SCAN left them after a search in PBEsol, and corrected for its size", "program": "VASP 6.6.1, with our DFT code for the band gap and the permittivities, and pydefect 0.10.1 for the correction", "known_error": "This sort of defect wasn't checked systematically, but donors' levels deeper than 0.1 eV were 0.3 eV from measured ones on average, and anion vacancies' 0.5 eV; it binds localised holes less deeply than our study in r²SCAN, by up to 2 eV in the widest gaps."}, "notes": ["VASP then ran HSE06 on six of the defect's structures and on the perfect cell, with the atoms held. Those are the states that were stable in r²SCAN or might become so, and the hybrid hasn't tested any other charge. The valence-band top is the perfect cell's highest level, moved by r²SCAN's step from its k-point to the true top, and the gap of 5.4 eV is HSE06's by our DFT code.", "Only the nearest neighbours are listed, so longer bonds may be left out.", "The remaining notes are on the crystal's structure and ground state.", "The gap in r²SCAN is typically 20 to 30% too narrow, by our tests."], "caution": "Some of these results are doubtful; see the notes after them.", "values": {"host_band_gap_eV": 5.45, "stable_charges": null, "transition_levels": [{"charges": "+3/+1", "above_valence_band_eV": null, "below_conduction_band_eV": null}, {"charges": "+1/-1", "above_valence_band_eV": null, "below_conduction_band_eV": null}, {"charges": "-1/-3", "above_valence_band_eV": 1.74, "below_conduction_band_eV": 3.7}]}, "structure": {"cell": {"a": 11.95}, "sites": [["Sc", "24c", 0.125, 0, 0.25], ["Ga", "16a", 0, 0, 0], ["Ga", "24d", 0.375, 0, 0.25], ["O", "96h", 0.0242, 0.0596, 0.6519]], "relaxed_in": "r²SCAN", "starting_structure": "a calculated one from the Alexandria database"}, "ground_state": {"method": "r²SCAN", "program": "our DFT code", "energy_above_hull_meV_per_atom": 51, "magnetic_order": "none"}, "notes_on_the_results": {"notes": ["Charges from +3 to −3 were calculated, in a supercell of 80 atoms whose images lie 10.3 Å apart. There, at one mean-value k-point, away from Γ, VASP relaxed 50 defect structures with PBEsol, and then, with r²SCAN, the best at each charge that the defect held. A relaxation stops, often at its first step in the second functional, once it is predicted to gain under 4 meV more in the first or 8 meV in the second, and that gain is counted. One that runs out of steps may have up to 50 meV left. The size correction (after Kumagai and Oba) uses a static permittivity of 21.", "As the Fermi level rises through the gap, the defect's charge seems to go from +3 to +1, then −1, then −3. (+3/+1) isn't settled: at a charge of +2, its electron might trap itself in so polar a crystal, and no distortion that would trap it was calculated. Whatever that state's energy, the charges +3 and +1 cross 0.95 eV above the valence-band top and 4.50 eV below the conduction-band bottom. The charge of +1 may not be stable at all, since the state at a charge of +2 may lie lower. (+1/−1) isn't settled: at a charge of 0, its hole might trap itself in so polar a crystal, and no distortion that would trap it was calculated. Whatever that state's energy, the charges +1 and −1 cross 1.24 eV above the valence-band top and 4.20 eV below the conduction-band bottom, so the acceptor level is at least that deep. The charge of +1 may not be stable at all, since the state at a charge of 0 may lie lower. (−1/−3) lies 1.74 eV above the valence-band top and 3.70 eV below the conduction-band bottom. It takes more than one electron at once (negative U), and there the charge −2 lies 0.28 eV higher.", "Counting from the valence-band top, the study from r²SCAN's energies, in the same gap, has (+3/+1) unsettled at 0.85 eV; (+1/−1) unsettled at 1.16 eV; (−1/−2) unsettled at 1.37 eV; (−2/−3) at 1.86 eV. That study's energy at a charge of −2 isn't plain r²SCAN's, whose self-interaction tends to spread a carrier. The trapped hole's energy is taken from its orbital, as calculated in the same structure without that carrier.", "At a charge of −3, its 8 nearest O (at first 2.25 to 2.32 Å away) move about 0.25 Å outwards. At a charge of −1, its 8 nearest O (at first 2.25 to 2.32 Å away) move by up to 0.4 Å outwards and 0.2 Å inwards, and two O have formed a bond of 1.52 Å. At a charge of +1, one O atom nearby moves 1.7 Å towards the site, and then has 2 O at 1.40 to 1.56 Å, while 2 other O atoms move 1.0 to 1.1 Å. At a charge of +3, one O atom nearby moves 2.4 Å, into the empty site, and then has 2 O at 1.47 Å, while one other O atom moves 1.8 Å towards the site, and 5 atoms have between them formed 3 O–O bonds of 1.47 to 1.51 Å.", "At a charge of +1, HSE06 leaves a force of 1.4 eV/Å, net of any in the perfect cell, on an atom, so that state might gain up to some tenths of an eV by relaxing. With self-interaction taken out, the study in r²SCAN traps a hole 1.86 eV from the valence-band top, at a charge of −2. Methods can differ by half an eV or more on such a carrier, even on one structure.", "At a charge of −1 at least one starting structure didn't settle, or rearranged the whole cell, and is left out. At a charge of −1 or above, the vacancy's holes can bond the anions around it in many ways. So further starting structures brought those anions together, or moved one towards the empty site. The most promising new structures, if any, were also relaxed in r²SCAN, and count where it finds them clearly lower. A still lower one isn't ruled out.", "The study in r²SCAN has these doubts, which the hybrid hasn't tested. With the Fermi level at the valence-band top, Ga on Sc's site and a distant vacancy of Ga together cost 4.2 eV less, so there this vacancy may turn into such a pair.", "HSE06 often makes so wide a gap too narrow, by a few tenths of an eV or, in the widest, by over 2 eV, so levels may lie further from one edge or both than is given, and one just inside the true gap may be missed."]}, "run_times": {"this_property": ["Our DFT code, r²SCAN single point (80 atoms, 3×3×3 k-mesh): 19 s on 4 vCPUs (Intel Xeon 6975P-C).", "Our DFT code, HSE06 single point (80 atoms, 2×2×2 k-mesh): 4.2 min on 16 vCPUs (Intel Xeon).", "Our DFT code, r²SCAN single point with band energies (80 atoms, 3×3×3 k-mesh, bands at 4 k-points): 25 s on 4 vCPUs (Intel Xeon 6975P-C).", "Our DFT code, r²SCAN DFPT Γ-point phonons, permittivity and Born charges with their ground state (80 atoms, 3×3×3 k-mesh, further k-points of its own for the field's response): 11 s on one H100 GPU.", "pydefect, finite-size charge corrections, 68 runs: 2 to 4 s each on 4 vCPUs, summing to 2.5 min.", "Its runs, timed or not, include those on the perfect crystal, and the semilocal search for the defect's structures."]}}